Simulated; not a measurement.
{"formula": "La3YO6", "space_group": "R-3", "property": "point defect", "of": {"defect": "La on Y's site", "site": ["Y", "3b", 0, 0, 0.5]}, "method": {"name": "r²SCAN supercell at one k-point, searched from several starting structures in PBEsol, corrected for its size, and set against HSE06's band edges", "program": "VASP 6.6.1, with our DFT code for the band edges and the permittivity, and pydefect 0.10.1 for the correction", "known_error": "This sort of defect wasn't checked systematically, but donors' levels deeper than 0.1 eV were 0.4 eV from measured ones on average, and anion vacancies' 0.6 eV; formation energies were 0.5 eV off for Schottky and Frenkel pairs, nearly all in halides, and a like calculation of neutral oxygen vacancies was 0.8 eV off."}, "notes": ["The remaining notes are on the crystal's structure and ground state.", "The gap in r²SCAN is typically 20 to 30% too narrow, by our tests."], "caution": "Some of these results are doubtful; see the notes after them.", "structure": {"cell": {"a": 10.145, "c": 11.787}, "sites": [["La", "18f", 0.0384, 0.2661, 0.2089], ["Y", "3a", 0, 0, 0], ["Y", "3b", 0, 0, 0.5], ["O", "18f", 0.0274, 0.1845, 0.8776], ["O", "18f", 0.0303, 0.2121, 0.4056]], "relaxed_in": "r²SCAN", "starting_structure": "a calculated one from the Alexandria database"}, "values": {"host_band_gap_eV": 5.38, "stable_charges": [0, -1, -2], "transition_levels": [{"charges": "0/-1", "above_valence_band_eV": 4.94, "below_conduction_band_eV": 0.44}, {"charges": "-1/-2", "above_valence_band_eV": 5.34, "below_conduction_band_eV": 0.05}], "formation_energy_with_fermi_level_at_valence_band_top_eV": {"0": 0.1, "-1": 5.04, "-2": 10.38}, "formation_energy_with_fermi_level_in_mid_gap_eV": 0.1, "growth_for_these_energies": {"favours_the_defect": "most", "chemical_potentials_from_elements_at_0_K_eV": {"La": 0.0, "Y": -0.47}, "in_equilibrium_with": ["solid La₂O₃ from the Materials Project", "solid Y₂O₃ from the Materials Project"]}, "unpaired_electrons": {"0": 0, "-1": 1, "-2": null}}, "ground_state": {"method": "r²SCAN", "program": "our DFT code", "energy_above_hull_meV_per_atom": 4, "magnetic_order": "none"}, "notes_on_the_results": {"notes": ["Charges from +2 to −2 were calculated, in a supercell of 60 atoms whose images lie 10.1 Å apart. There, at one mean-value k-point, away from Γ, VASP relaxed 18 defect structures with PBEsol, and then, with r²SCAN, the best at each charge that the defect held. A relaxation stops, often at its first step in the second functional, once it is predicted to gain under 4 meV more in the first or 8 meV in the second, and that gain is counted. One that runs out of steps may have up to 50 meV left. The size correction (after Kumagai and Oba) uses a static permittivity of 14.9 to 16.6 by axis. Of two sites it is on the one that is lowest at a charge of 0, by 0.41 eV in PBEsol. Its other charges were started only there, and on another site its levels may differ.", "Aligned by the mean electrostatic potential, HSE06's valence-band top lies 0.69 eV below r²SCAN's, and its conduction-band bottom 0.36 eV above r²SCAN's, whose gap is 4.34 eV with the supercell's settings. Unless it is said below, a deep level stays put while those edges move, so its depth changes by that edge's shift.", "At a charge of 0, it has 6 O at 2.41 Å, where Y had 6 O at 2.30 Å. At a charge of −1, with one unpaired electron and 75% of the atoms' spin on four La, it has 6 O at 2.43 to 2.48 Å, where Y had 6 O at 2.30 Å. At a charge of −2, with two unpaired electrons and 57% of the atoms' spin on five La, it has 6 O at 2.48 Å, where Y had 6 O at 2.30 Å. At a charge of +1 the defect has the localised hole. It is shared by two O, which close from 3.02 to 2.85 Å and hold 43% and 19% of its orbital.", "At a charge of +2 it or the atoms near it can rearrange, but the best such structure that was found misses being stable by 0.26 eV where it comes nearest: it has 6 O at 2.29 to 2.43 Å, where Y had 6 O at 2.30 Å, and lies 0.3 Å off the site, and one O atom has moved 1.0 Å off its site, and two O have formed a bond of 1.53 Å.", "These energies put the crystal 4 meV per atom above its competing phases of other formulas, which is within the functional's error, so it is taken as level with them, which narrows the chemical potentials' range or fixes them.", "The following capture's numbers are only for information, and aren't settled, since the energy of one of its two charges isn't. At a charge of +1 the defect can capture an electron from the conduction-band bottom, which frees 4.93 eV. The atoms then move, by 2.3 amu^½ Å in mass-weighted distance, and give 0.79 eV to phonons, so the emission peaks at 4.15 eV. Of that relaxation, 0.34 eV is the correction for the cell's size, mostly for the ions' polarisation beyond it. The motion and its forces are only those within the cell. By the forces that set off that motion, the phonons' mean energy is 47 meV, and so the Huang–Rhys factor is 17. That makes the band 0.45 eV wide at half its height in the cold, and 0.53 eV at 300 K. The two states' parabolas cross 5.5 eV up, which is the classical barrier to capture without light. Any error in HSE06's gap passes into these energies.", "Where La has a partly filled d or f shell, its levels are less sure, since r²SCAN misplaces such a shell. The spin isn't settled, since with no unpaired electrons the charge of −2 lies only about 0.02 eV higher than with two. Much of the conduction-band bottom lies on La, whose 4f levels r²SCAN misplaces, so the defect's levels are less sure than usual. That near the conduction-band bottom, and at so high a charge, (−1/−2) may not lie in the gap at all, given the error of the correction for the cell's size.", "A hole traps itself beside it by 0.45 eV, and in the perfect crystal by 0.47 eV, so the defect hardly binds it, and the energy and levels at a charge of +1 aren't counted.", "These numbers aren't settled, and are only for information. With the Fermi level at the valence-band top, the formation energy came out at −0.09 eV at a charge of +2 and −0.35 eV at +1. A localised carrier's energy is from an orbital of the distorted cell without it, and moves with its band edge from r²SCAN to HSE06. Counted from the valence-band top, the runs put the level (+1/0) at 0.45 eV.", "O₂ is taken as no richer than at 1000 K and 1 bar, and all else is at 0 K. With the Fermi level less than 0.34 eV below the conduction-band bottom its energy is below zero, so it would form until it had pushed the Fermi level back.", "The level (−1/−2) lies inside r²SCAN's own conduction band, and would leave the gap if it moved with that edge to HSE06's. Each charge's spin was chosen at a k-point that splits degenerate levels, and in PBEsol unless another came close there, so a higher one may be the true one. An electron that might trap itself beside it wasn't sought. This La has its usual valence at a charge of 0, so at −2 the last electrons may be trapped on the host's atoms beside it. Only the nearest neighbours are listed, so longer bonds may be left out. HSE06 often makes so wide a gap too narrow, by a few tenths of an eV or, in the widest, by over 2 eV, so levels may lie further from one edge or both than is given, and one just inside the true gap may be missed. The edges' error also passes into the formation energies of charged states, and of those with a shallow or localised carrier.", "The remaining notes are on the crystal's structure and ground state.", "Learned potentials relaxed some other structures of this formula and put them higher, and DFT didn't calculate them, so one may still be lower."]}, "run_times": {"this_property": ["Our DFT code, r²SCAN single point (20 atoms, 32 k-points): 11 s on 4 vCPUs (Intel Xeon 6975P-C).", "Our DFT code, HSE06 single point with band energies (20 atoms, 3×3×3 k-mesh, bands at 1 k-point): 72 s on 16 vCPUs (AMD EPYC).", "Our DFT code, r²SCAN single point with band energies (20 atoms, 54 k-points, bands at 4 k-points): 6 s on 16 vCPUs (AMD EPYC).", "Our DFT code, r²SCAN DFPT Γ-point phonons, permittivity and Born charges with their ground state (20 atoms, 32 k-points, further k-points of its own for the field's response): 32 s on 16 vCPUs (AMD EPYC).", "pydefect, finite-size charge corrections, 21 runs: 2 to 5 s each on 4 vCPUs (AMD EPYC), summing to 55 s.", "Its runs, timed or not, include those on the perfect crystal, and any on an element, but not those behind its hull of competing phases."]}}